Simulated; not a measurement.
{"material": "amorphous Si₇₈La₂₂ oxide", "family": "silicate glasses and oxynitrides", "design": {"base": "Si", "second": "La", "second_percent": 22, "third": null, "third_percent": 0, "fourth": null, "fourth_percent": 0, "nitrogen": 0}, "nominal_atomic_percent": {"La": 7.61, "O": 65.4, "Si": 26.99}, "method": "One cell of this glass, which learned potentials quenched from the melt and DFT then relaxed. One cell's values scatter about the glass's. Springs kept the hot anions from pairing. So fast a quench leaves more disorder than a real glass has, and the composition may really crystallise or unmix. VASP then calculated the cells in r²SCAN+rVV10 at one k-point, without spin. A cell counts as relaxed if no force is over 0.15 eV/Å. A learned potential proposes how the ions follow a strain or a field, and directions in which it slides are pinned. That can leave one cell's modulus a fifth too high. The moduli are Voigt's averages, an upper bound. Neighbours are counted within 1.32 times the cation's usual distance to its three nearest anions, and their means are over the cations. The mean bond length averages each kind of bond's median. The formation energy is from the elements' crystals and molecules, whose runs had their own cutoff and k-meshes, with no correction. The electrons' responses are plain r²SCAN's. The spectrum is of independent electrons on a finer mesh, with the empty bands raised by HSE06's shift. Tauc's line is fitted where α is 30,000 to 200,000 per cm, and no gap is given where it ends well below the cells' lowest transitions. The index is at 633 nm, from ε∞ in a finite field, with that spectrum's dispersion.", "check_against_measurements": {"summary": "Against measurements on dense films and bulk glasses of oxides and oxynitrides, this method's mean error, and its root-mean-square error in a change, were: density 1% low and 5% (45 cases); Young's modulus 18% low and 21% (29 cases); index 1% high and 3% (34 cases); dielectric constant κ 3% low and 37% (76 cases); Tauc gap 13% low and 23% (31 cases, and 1 with no value). Over amorphous materials of all sorts, they were 1% high and 2% for 50 bond lengths, and 1% high and 13% for 53 coordination numbers. No formation energy or thermal conductivity was compared.", "properties": {"density": {"bar": "met", "least_change_taken_as_resolved": "12%"}, "Young's modulus": {"bar": "missed, with an error in a change of 21% (23% among films), against a bar of 11% and 64% for predicting no change", "least_change_taken_as_resolved": "26%"}, "refractive index": {"bar": "missed, with an error in a change of 4.1% among films, against a bar of 3.5% and 19% for predicting no change", "least_change_taken_as_resolved": "7%"}, "dielectric constant κ": {"bar": "missed, with an error in a change of 37% (45% among films), against a bar of 15% and 90% for predicting no change", "least_change_taken_as_resolved": "57%"}, "Tauc gap": {"bar": "missed, with an error in a change of 23%, against a bar of 9% and 39% for predicting no change", "least_change_taken_as_resolved": "26%"}, "mean bond length": {"bar": "missed, with an error in a change of 2.7% among films, against a bar of 2% and 22% for predicting no change", "least_change_taken_as_resolved": "4%"}, "mean coordination number": {"bar": "missed, with an error in a change of 13% (15% among films), against a bar of 10% and 69% for predicting no change", "least_change_taken_as_resolved": "17%"}}}, "atoms_in_the_cell": {"La": 8, "O": 68, "Si": 28}, "density_g_per_cm3": 3.339, "youngs_modulus_gpa": 70.768, "mean_coordination": 4.722, "mean_bond_length_angstrom": 1.939, "formation_energy_ev_per_atom": -3.137, "static_dielectric_constant": 8.551, "refractive_index": 1.625, "tauc_gap_ev": 6.227, "bulk_modulus_gpa": 46.082, "shear_modulus_gpa": 28.443, "electronic_dielectric_constant": 2.607, "hse06_gap_between_levels_at_gamma_ev": 5.827, "failures": [], "structure_from_the_learned_potential": {"cubic_cell_side_angstrom": 11.411, "positions_angstrom": {"La": [[9.879, 6.673, 5.067], [5.042, 3.962, 5.455], [2.328, 1.782, 3.812], [9.54, 9.602, 11.217], [0.642, 4.147, 0.845], [7.278, 6.277, 7.859], [1.569, 0.962, 10.428], [11.264, 4.099, 7.812]], "O": [[8.856, 0.199, 8.301], [11.073, 4.911, 10.044], [4.477, 1.323, 10.774], [10.345, 11.305, 3.517], [3.661, 11.095, 3.9], [8.449, 5.223, 9.66], [1.701, 6.045, 0.537], [5.251, 8.237, 0.095], [8.526, 2.731, 7.907], [1.962, 9.831, 8.293], [4.351, 3.196, 8.992], [8.492, 1.7, 10.376], [2.384, 8.041, 10.208], [0.594, 7.626, 8.31], [7.346, 2.52, 2.704], [9.668, 4.001, 6.049], [6.804, 7.611, 9.526], [7.235, 4.388, 6.068], [8.133, 9.663, 3.833], [2.823, 1.34, 1.34], [3.103, 5.616, 5.864], [9.66, 3.766, 3.439], [7.472, 10.689, 6.118], [9.801, 6.57, 7.52], [1.413, 9.121, 5.846], [11.109, 2.204, 10.888], [5.719, 9.312, 4.896], [9.784, 9.184, 8.341], [2.561, 5.031, 8.446], [0.204, 2.419, 5.018], [5.082, 9.356, 2.467], [7.428, 9.717, 10.983], [9.098, 6.887, 2.991], [10.418, 8.869, 4.815], [5.551, 0.906, 1.663], [3.15, 7.499, 7.766], [1.333, 6.903, 4.282], [1.649, 2.587, 8.533], [6.402, 0.577, 4.109], [2.124, 4.303, 3.825], [0.59, 8.452, 0.611], [1.257, 9.277, 3.208], [7.68, 4.993, 2.002], [3.449, 8.468, 4.347], [5.002, 0.069, 6.335], [3.017, 8.21, 1.314], [3.587, 2.312, 6.089], [3.896, 10.532, 0.441], [0.266, 1.961, 2.298], [2.277, 0.161, 6.348], [9.775, 5.833, 0.663], [2.332, 3.424, 10.773], [7.736, 7.42, 0.674], [11.281, 10.97, 7.12], [6.677, 1.999, 6.282], [8.866, 1.987, 5.2], [10.013, 7.365, 10.04], [5.028, 5.576, 7.43], [3.808, 0.783, 8.416], [9.651, 0.615, 1.047], [10.204, 9.219, 2.177], [6.421, 1.385, 8.921], [0.525, 5.233, 5.936], [7.791, 7.924, 5.91], [9.268, 3.195, 0.979], [4.814, 2.656, 3.532], [10.957, 11.004, 9.773], [0.506, 10.939, 1.347]], "Si": [[1.751, 5.413, 4.91], [2.044, 8.241, 8.664], [8.447, 3.605, 2.33], [0.411, 9.401, 1.893], [4.879, 1.677, 9.276], [7.299, 9.293, 5.222], [9.731, 5.734, 10.423], [10.404, 7.684, 8.477], [10.148, 2.945, 4.824], [8.103, 3.005, 6.298], [6.768, 8.234, 10.978], [9.633, 1.932, 0.049], [2.754, 3.588, 9.225], [4.344, 9.101, 1.084], [8.521, 6.355, 1.625], [9.728, 9.765, 3.713], [10.898, 0.599, 2.157], [1.354, 10.362, 6.853], [8.042, 1.496, 8.847], [3.492, 5.959, 7.436], [1.961, 7.565, 0.287], [5.983, 1.678, 3.014], [10.235, 10.761, 8.337], [1.865, 8.431, 4.448], [3.682, 0.863, 6.775], [4.463, 9.704, 3.941], [4.195, 0.686, 0.839], [6.448, 0.471, 5.72]]}}, "structure_relaxed_by_dft": {"cubic_cell_side_angstrom": 11.408, "positions_angstrom": {"La": [[9.858, 6.669, 5.081], [5.037, 3.996, 5.428], [2.334, 1.79, 3.814], [9.534, 9.591, 11.222], [0.641, 4.128, 0.833], [7.267, 6.254, 7.884], [1.596, 0.928, 10.446], [11.256, 4.041, 7.797]], "O": [[8.862, 0.217, 8.294], [11.058, 4.885, 10.012], [4.46, 1.302, 10.772], [10.34, 11.31, 3.521], [3.659, 11.092, 3.902], [8.427, 5.23, 9.686], [1.682, 6.043, 0.527], [5.256, 8.235, 0.099], [8.529, 2.746, 7.899], [1.968, 9.851, 8.293], [4.343, 3.192, 9.003], [8.492, 1.719, 10.367], [2.38, 8.057, 10.207], [0.592, 7.651, 8.295], [7.369, 2.508, 2.672], [9.648, 4.004, 6.031], [6.811, 7.636, 9.511], [7.224, 4.395, 6.053], [8.126, 9.662, 3.847], [2.82, 1.331, 1.348], [3.075, 5.599, 5.881], [9.665, 3.766, 3.43], [7.472, 10.684, 6.134], [9.785, 6.565, 7.526], [1.412, 9.126, 5.851], [11.123, 2.175, 10.872], [5.716, 9.316, 4.911], [9.775, 9.186, 8.333], [2.552, 5.034, 8.462], [0.206, 2.419, 5.035], [5.082, 9.337, 2.479], [7.432, 9.728, 10.994], [9.104, 6.9, 2.985], [10.415, 8.872, 4.828], [5.557, 0.889, 1.665], [3.148, 7.504, 7.76], [1.332, 6.904, 4.288], [1.647, 2.576, 8.526], [6.427, 0.57, 4.105], [2.11, 4.301, 3.82], [0.585, 8.453, 0.616], [1.261, 9.279, 3.212], [7.7, 4.994, 1.976], [3.452, 8.46, 4.36], [5.001, 0.084, 6.321], [3.016, 8.189, 1.321], [3.586, 2.333, 6.09], [3.883, 10.519, 0.458], [0.266, 1.967, 2.302], [2.28, 0.172, 6.333], [9.798, 5.836, 0.66], [2.327, 3.403, 10.776], [7.751, 7.426, 0.66], [11.279, 10.988, 7.121], [6.684, 2.004, 6.282], [8.86, 1.983, 5.186], [10.027, 7.358, 10.035], [5.019, 5.57, 7.436], [3.803, 0.782, 8.408], [9.643, 0.619, 1.047], [10.2, 9.229, 2.186], [6.416, 1.388, 8.92], [0.497, 5.224, 5.927], [7.777, 7.905, 5.914], [9.303, 3.204, 0.964], [4.839, 2.649, 3.534], [10.958, 10.986, 9.777], [0.504, 10.944, 1.347]], "Si": [[1.732, 5.407, 4.911], [2.045, 8.257, 8.66], [8.463, 3.605, 2.308], [0.41, 9.404, 1.899], [4.872, 1.671, 9.279], [7.296, 9.29, 5.238], [9.736, 5.73, 10.417], [10.401, 7.689, 8.471], [10.145, 2.94, 4.813], [8.101, 3.013, 6.285], [6.77, 8.242, 10.971], [9.642, 1.928, 0.037], [2.745, 3.581, 9.227], [4.341, 9.086, 1.094], [8.539, 6.363, 1.614], [9.721, 9.768, 3.724], [10.89, 0.604, 2.157], [1.355, 10.375, 6.849], [8.035, 1.508, 8.839], [3.478, 5.956, 7.444], [1.953, 7.563, 0.285], [6.008, 1.669, 3.006], [10.23, 10.762, 8.337], [1.865, 8.432, 4.454], [3.682, 0.879, 6.767], [4.463, 9.701, 3.951], [4.196, 0.676, 0.848], [6.456, 0.475, 5.718]]}}, "run_times": ["melt and quench on the learned potential PET-MAD-S 1.6, 2 runs (101 atoms): 6,227 to 6,535 s each on 4 vCPUs (Intel Xeon).", "r²SCAN+rVV10 relaxation in VASP, 6 runs (101 to 104 atoms): 324 to 474 s each on 16 vCPUs (AMD EPYC, Intel Xeon).", "r²SCAN response to a field in VASP, 4 runs (101 to 104 atoms): 1,064 to 2,120 s each on 16 vCPUs (AMD EPYC, Intel Xeon).", "r²SCAN response to a field in VASP (again, by damped steps, as the Born charges had missed their sum rule), 2 runs (101 atoms): 1,670 to 1,953 s each on 16 vCPUs (AMD EPYC).", "r²SCAN+rVV10 force constants in VASP, 4 runs (101 to 104 atoms): 430 to 1,090 s each on 16 vCPUs (AMD EPYC, Intel Xeon).", "r²SCAN+rVV10 elastic constants in VASP, 6 runs (101 to 104 atoms): 887 to 1,551 s each on 16 vCPUs (AMD EPYC, Intel Xeon).", "HSE06 levels in VASP, 4 runs (101 to 104 atoms): 192 to 253 s each on 16 vCPUs (Intel Xeon).", "r²SCAN optical spectrum in VASP, 4 runs (101 to 104 atoms): 637 to 1,212 s each on 16 vCPUs (AMD EPYC).", "melt and quench on the learned potential PET-MAD-S 1.6 (with VASP's single points, to correct its pressure), 4 runs (104 atoms): 5,737 to 8,808 s each on 4 vCPUs (AMD EPYC)."]}